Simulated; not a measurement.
{"formula": "CeYH2Cl4", "space_group": "P-6m2", "property": "refractive index and optical absorption", "method": {"name": "r²SCAN+rVV10 by independent particles, moved to HSE06's gap, without excitons, local fields, phonons or spin–orbit coupling", "program": "dft", "known_error": "We have no test on magnets, and in our tests on 54 other crystals with direct gaps over 1.2 eV, it missed the refractive index measured below the gap by 3% on average."}, "notes": ["Spin–orbit coupling, which is left out, splits a partly filled f shell, and may change the gap and this spectrum markedly.", "The onsets share the error of HSE06's gap. We have no test on such magnets, and in our tests on 44 magnetic insulators of 3d metals HSE06 missed the measured gap by 0.7 eV on average.", "The remaining notes are on the crystal's structure and ground state.", "r²SCAN leaves the 4f electron of trivalent Ce at the Fermi level, which can make an insulator a metal. A partly filled 4f shell has several states in r²SCAN, and a calculation can end in one that is up to 0.1 eV per atom above the lowest.", "r²SCAN+rVV10 can choose the wrong magnetic order, or give one to a crystal that really has none."], "caution": "Some of these results are doubtful; see the notes after them.", "structure": {"cell": {"a": 3.848, "c": 12.921}, "sites": [["Ce", "1a", 0, 0, 0], ["Y", "1b", 0, 0, 0.5], ["H", "1c", "1/3", "2/3", 0], ["H", "1f", "2/3", "1/3", 0.5], ["Cl", "2h", "1/3", "2/3", 0.3673], ["Cl", "2i", "2/3", "1/3", 0.1407]], "relaxed_in": "r²SCAN+rVV10", "starting_structure": "a calculated one from the Open Quantum Materials Database"}, "values": {"refractive_index_at_long_wavelengths": 1.81, "electronic_permittivity": 3.27, "refractive_index_at_589_nm": 1.83, "refractive_index_at_589_nm_by_polarisation": {"across c": 1.87, "along c": 1.75}, "birefringence_at_long_wavelengths": 0.108, "birefringence_at_589_nm": 0.118, "abbe_number": 48, "onset_of_direct_absorption_at_1_per_μm_eV": 4.16, "onset_above_band_gap_eV": 0.02, "onset_of_direct_absorption_at_10_per_μm_eV": 4.17, "direct_absorption_at_589_nm_per_μm": 0, "efficiency_of_an_ideal_solar_cell_0.5_μm_thick_by_direct_absorption_percent": 0.0}, "ground_state": {"method": "r²SCAN+rVV10", "program": "dft", "energy_above_hull_meV_per_atom": 22, "magnetic_order": "antiferromagnetic", "kind_of_order_is_decided_in_this_method": false}, "notes_on_the_results": {"notes": ["Every transition is moved up by 3.23 eV, which makes the least direct gap 4.16 eV, as in HSE06. The band gap in HSE06 is 4.14 eV, and without phonons nothing is absorbed between the two.", "The transition across r²SCAN+rVV10's least direct gap is weak: its Kane energy 2|p|²/m is 0.01 eV, as a mean over polarisations (0.02 across c and 0.00 along c). No transition at that point up to 3.0 eV higher has a mean Kane energy of 1 eV. But absorption is strong just above that gap, so the transition across the least direct gap doesn't describe the edge.", "Some polarisation reaches 1 per μm at 4.16 eV, but from 4.39 to 4.86 eV none does, and only at 4.94 eV do they all. By axis, it is first reached at 4.16 eV across c and 4.86 eV along c. In between, the strongest absorption falls back to 0.00 per μm, at 4.52 eV.", "Up to 11 eV, the mean ε₂, smoothed by 0.1 eV, has peaks of 0.35 at 5.1 eV, 0.76 at 7.4 eV, 3.5 at 8.2 eV and 4.7 at 9.1 eV.", "The shift exceeds the gap that it corrects, so the strength of the absorption near the edge is uncertain. Where that absorption is strong, the index is uncertain too, even at long wavelengths. In a magnet one shift for all transitions is crude, and those within an ion's own shell, which colour many such crystals, are missing. Its magnetic order, with its orbitals, has less symmetry than the given structure, and so adds to any difference between polarisations. Domains, or warmth, would average that part out. Local fields would lower the index and the absorption most for light polarised perpendicular to its layers. In our tests on four layered semiconductors, that index less the one within the layers was 0.2 to 0.6 too high, so a large birefringence may be half the real one, and a small one many times too small or of the wrong sign. r²SCAN+rVV10 misplaces the f levels of Ce, so the transitions from or to them are unreliable.", "The order of its spins splits polarisations that the given structure makes alike, so the spread of the onsets is unsure, and the birefringence may owe something to that order.", "A weaker band lies below the main absorption, and the onset at 1 per μm may be either's.", "The remaining notes are on the crystal's structure and ground state.", "The magnetic order is undecided, since the states that were compared may fill their orbitals differently.", "Beside the open 4f shell of trivalent Ce, the gap in r²SCAN+rVV10 usually opens at the 4f levels, and one of this size was typically a third of HSE06's in our tests."]}, "run_times": {"this_property": ["HSE06 single point with band energies, with its SCF unconverged (32 atoms, 15 k-points, bands at 5 k-points, spin-polarised): 1.9 min on 32 vCPUs (Intel Xeon).", "HSE06 single point with band energies (32 atoms, 15 k-points, bands at 5 k-points, spin-polarised): 10 min on 32 vCPUs (Intel Xeon).", "r²SCAN+rVV10 single point with independent-particle optics, 2 runs (32 atoms, 64 k-points, spin-polarised): 5.8 min (1 k-point for the optics, 113 empty bands) and 25 min (194 empty bands, k·p interpolation between the k-points) on 16 vCPUs.", "Together these used 14 vCPU-hours."]}}